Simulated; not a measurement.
{"formula": "BiAuS2", "space_group": "Pm", "property": "refractive index and optical absorption", "method": {"name": "r²SCAN+rVV10 by independent particles, moved to HSE06's gap, without excitons, local fields, phonons or spin–orbit coupling", "program": "dft", "known_error": "In our tests on 54 crystals with direct gaps over 1.2 eV, it missed the refractive index measured below the gap by 3% on average, while Abbe numbers were about a quarter too high, and absorption near the edge was often only half the measured."}, "notes": ["If p, d or f levels of Bi and Au form a band edge, spin–orbit coupling mixes them, which can brighten a weak or forbidden transition, though not one that parity forbids, and can shrink the spread between polarisations.", "The onsets share the error of HSE06's gap. In our tests on 56 compounds of Tl, Pb or Bi, HSE06 without spin–orbit coupling missed the measured gap by 0.5 eV on average, and was usually too wide.", "Coordinates of k are in the reciprocal axes of the conventional cell.", "The remaining notes are on the crystal's structure and ground state.", "The ground state's two gaps alone don't show whether spin–orbit coupling has inverted the bands.", "Without spin–orbit coupling, the gap in r²SCAN+rVV10 of a compound of Pb, Bi or Po can be far wider than the real one, as it is in PbTe and Bi₂Te₃.", "With spin–orbit coupling a gap in r²SCAN+rVV10 is usually too narrow, unless the bands are inverted, so it needn't be nearer the real one than the gap without."], "caution": "Some of these results are doubtful; see the notes after them.", "structure": {"cell": {"a": 4.198, "b": 7.588, "c": 6.251, "beta": 101.26}, "sites": [["Bi", "1a", 0, 0, 0], ["Bi", "1b", 0.0232, 0.5, 0.8787], ["Au", "2c", 0.4079, 0.253, 0.3386], ["S", "1a", 0.7341, 0, 0.3485], ["S", "1b", 0.0708, 0.5, 0.3073], ["S", "2c", 0.5948, 0.2483, 0.8071]], "relaxed_in": "r²SCAN+rVV10", "starting_structure": "a calculated one from the Alexandria database"}, "values": {"refractive_index_at_long_wavelengths": 3.32, "electronic_permittivity": 11.0, "refractive_index_at_589_nm": 4.09, "refractive_index_at_589_nm_by_polarisation": {"at 37° from a": 3.79, "along b": 4.15, "at 49° from c": 4.34}, "birefringence_at_long_wavelengths": 0.355, "birefringence_at_589_nm": 0.559, "abbe_number": null, "onset_of_direct_absorption_at_1_per_μm_eV": 1.54, "onset_above_band_gap_eV": 0.16, "onset_of_direct_absorption_at_10_per_μm_eV": 2.04, "direct_absorption_at_589_nm_per_μm": 14, "efficiency_of_an_ideal_solar_cell_0.5_μm_thick_by_direct_absorption_percent": 27.3}, "ground_state": {"method": "r²SCAN+rVV10", "program": "dft", "energy_above_hull_meV_per_atom": 83, "magnetic_order": "none"}, "notes_on_the_results": {"notes": ["Every transition is moved up by 0.36 eV, which makes the least direct gap 1.53 eV, as in HSE06. The band gap in HSE06 is 1.39 eV, and without phonons nothing is absorbed between the two.", "The transition across r²SCAN+rVV10's least direct gap, at the zone-boundary point k = (0.5, 0.5, −0.5), is weak: its Kane energy 2|p|²/m is 0.21 eV, as a mean over polarisations. The first transition at that point whose mean Kane energy is 1 eV or more lies 0.97 eV higher.", "Some polarisation reaches 1 per μm at 1.53 eV, and at 1.86 eV all of them do, a spread of 0.33 eV. The first polarisation lies perpendicular to the ab plane and the last along b, 90° apart.", "Up to 9 eV, the mean ε₂, smoothed by 0.1 eV, has a peak of 14 at 4.3 eV.", "Light of 589 nm lies above the direct gap, so the index there is the real part of a complex one, which we haven't tested and which can change fast with the wavelength. The mean index rises by 0.0382 from 656 to 486 nm, for an Abbe number of 80.6, which doesn't count, since the crystal absorbs at or near those wavelengths.", "Sunlight (AM1.5G) offers 33.4 mA/cm² above the band gap of 1.39 eV, of which a film 500 nm thick on a mirror, with no reflection at its front, absorbs 27.3 by direct transitions. With only the radiative loss of a perfect absorber with that gap, a film's efficiency would be 27.3%.", "Spin–orbit coupling, which is left out, narrows the least direct gap by 0.46 eV, and may move the onsets by as much. A solar cell's efficiency could be far from this one.", "The remaining notes are on the crystal's structure and ground state.", "The crystal's strongest bonds, judged by their lengths, formed layers before its relaxation, and now form a three-dimensional network.", "Another structure of this formula, one built by analogy with a form of AgBiS₂, in space group P3_221, lies 27 meV per atom below the crystal."]}, "run_times": {"this_property": ["HSE06 single point with band energies (8 atoms, 84 k-points, bands at 10 k-points): 42 s on 16 vCPUs (Intel Xeon).", "r²SCAN+rVV10 single point with independent-particle optics (8 atoms, 90 k-points, 83 bands, k·p interpolation between the k-points): 50 s on 4 vCPUs (Intel Xeon).", "r²SCAN+rVV10 single point with independent-particle optics (8 atoms, 90 k-points, 1 k-point for the optics, 13 empty bands): 43 s on 4 vCPUs (Intel Xeon).", "Together these used 17 vCPU-minutes."]}}